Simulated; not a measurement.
{"formula": "Ag2Nb3AsS6", "space_group": "Amm2", "property": "band gap", "method": {"name": "HSE06, without phonons or spin–orbit coupling", "program": "dft", "known_error": "In our tests HSE06 closed several narrow gaps, of up to 0.3 eV, and an optical one of 0.75 eV. A zero can also be false where the real crystal has a lower symmetry."}, "notes": ["The calculation keeps the crystal's symmetry, so it could miss a gap that needs orbitals or charges to order, or atoms to pair."], "structure": {"cell": {"a": 8.105, "b": 9.904, "c": 5.756}, "sites": [["Ag", "4d", 0, 0.1733, 0], ["Nb", "2b", 0.5, 0, 0.0492], ["Nb", "4e", 0.5, 0.1669, 0.5564], ["As", "2a", 0, 0, 0.366], ["S", "4c", 0.3104, 0, 0.382], ["S", "8f", 0.3054, 0.1675, 0.8897]], "relaxed_in": "r²SCAN", "starting_structure": "a calculated one, made by putting other elements into a structure from the Materials Project or the Crystallography Open Database and relaxing it with the learned potential PET-OMat"}, "values": {"band_gap_eV": 0.0}, "ground_state": {"method": "r²SCAN", "program": "dft", "energy_above_hull_meV_per_atom": 62, "band_gap_eV": 0.0, "magnetic_order": "none"}, "run_times": {"this_property": ["HSE06 single point with band energies (12 atoms, 90 k-points, bands at 12 k-points): 62 s on 16 vCPUs (Intel Xeon Platinum 8375C).", "HSE06 single point (12 atoms, 90 k-points): 61 s on 16 vCPUs (Intel Xeon).", "Together these used 33 vCPU-minutes."]}}